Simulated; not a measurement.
{"formula": "MnCoAs", "space_group": "Pnma", "property": "Bader charges", "method": {"name": "r²SCAN, with Bader's analysis of the density", "program": "our DFT code", "known_error": "In our tests on over 100 crystals, our DFT code's and VASP's mean charges of an element differed by 0.01 e in the median, and by about 0.3 e at most, in perchlorates, where our DFT code's match a calculation with all the electrons."}, "notes": ["A Bader charge is not an oxidation state: in a salt it's usually smaller, and in an alloy it also counts how the atoms share the space.", "Our own script averages the atoms' charges, and gives any maximum of the density on a bond between two like atoms of a non-metal or metalloid to those atoms.", "Electrons between the atoms, as in an electride, count as an atom's unless the density has a maximum there.", "The remaining notes are on the crystal's structure and ground state.", "A real form can lie above another if it is made at high pressure or temperature. DFT can also misrank two forms, as r²SCAN puts rutile above anatase, and hcp Co above bcc.", "r²SCAN puts the magnetic metals Cr, Fe and Co too low in energy beside many of their compounds, so one that has been made can seem unstable, most of all where that element is among its competing phases.", "r²SCAN can give a metal moments that are too large, or that the real one lacks, and can choose the wrong order.", "r²SCAN's large moments on Mn made several metals' volumes over 5% too large in our tests."], "structure": {"cell": {"a": 6.278, "b": 3.668, "c": 6.921}, "sites": [["Mn", "4c", 0.0274, 0.25, 0.1745], ["Co", "4c", 0.1374, 0.25, 0.5628], ["As", "4c", 0.264, 0.25, 0.8757]], "relaxed_in": "r²SCAN", "starting_structure": "a calculated one from the Materials Project"}, "values": {"mean_charges_e": {"Mn": 0.87, "Co": -0.04, "As": -0.83}, "mean_basin_volumes_Å3": {"Mn": 11.1, "Co": 11.6, "As": 17.1}}, "ground_state": {"method": "r²SCAN", "program": "our DFT code", "energy_above_hull_meV_per_atom": 37, "magnetic_order": "ferrimagnetic"}, "notes_on_the_results": {"notes": ["The remaining notes are on the crystal's structure and ground state.", "The crystal lies 37 meV per atom above another structure of this formula, one built by analogy in space group P4/nmm."]}, "run_times": {"this_property": ["Our DFT code, r²SCAN single point with Bader charges (12 atoms, 588 k-points, spin-polarised): 54 s on 16 vCPUs (AMD EPYC)."]}}